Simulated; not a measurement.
{"formula": "Rb2HgZnF6", "space_group": "Fm-3m", "property": "effective masses", "method": {"name": "r²SCAN without spin–orbit coupling or phonons, as the bare bands' conductivity masses, averaged over each edge's carriers at 300 K", "program": "The DFT code and BoltzTraP2 26.3.1", "known_error": "In our tests against HSE06 with spin–orbit coupling, r²SCAN's mean masses were 8% off for the electrons of 12 semiconductors and 13% off for the holes of nine, which were mostly too light."}, "notes": ["The distance to the next band is the least at one k-point, among the states within 0.1 eV of the edge.", "Spin–orbit coupling on its heavy atoms can change the masses markedly.", "The remaining notes are on the crystal's structure and ground state.", "The gap of a halide in r²SCAN is typically 25 to 35% too narrow, by our tests."], "values": {"electron_mass_mₑ": 0.47, "electron_density_of_states_mass_mₑ": 0.47, "effective_density_of_conduction_states_at_300_K_per_cm3": 8e+18, "conduction_bottom_at": "Γ", "distance_to_the_next_conduction_band_eV": "over 5", "hole_mass_mₑ": 1.1, "hole_density_of_states_mass_mₑ": 7.2, "effective_density_of_valence_states_at_300_K_per_cm3": 4.8e+20, "valence_top_at": "Γ", "distance_to_the_next_valence_band_eV": 0.0}, "structure": {"cell": {"a": 8.624}, "sites": [["Rb", "8c", 0.25, 0.25, 0.25], ["Hg", "4a", 0, 0, 0], ["Zn", "4b", 0.5, 0.5, 0.5], ["F", "24e", 0.2655, 0, 0]], "relaxed_in": "r²SCAN", "starting_structure": "a calculated one from the Alexandria database"}, "ground_state": {"method": "r²SCAN", "program": "dft", "energy_above_hull_meV_per_atom": 0, "magnetic_order": "none"}, "notes_on_the_results": {"notes": ["Electrons, whose edge lies at Γ: 0.47 mₑ in all directions. Their density-of-states mass, with all bands and valleys, is 0.47 mₑ. At the edge's own wavevector, the next band lies 5.68 eV higher. Among the states within 0.1 eV of the edge, that vertical distance falls to about 5.39 eV.", "Two bands meet at the valence top, to within 5 meV."]}, "run_times": {"this_property": ["r²SCAN single point with band energies, 4 runs (10 atoms, 4×4×4 k-mesh): from 5 s (bands at 20 k-points) to 9 s (bands at 108 k-points) on 4 vCPUs (AMD EPYC), summing to 25 s.", "r²SCAN single point with band energies, 3 runs (10 atoms, 4×4×4 k-mesh): from 8 s to 9 s (both of those: bands at 320 k-points) on 16 vCPUs (AMD EPYC), summing to 26 s.", "BoltzTraP2, band interpolation and Boltzmann transport (10 atoms, 3 bands, 333 irreducible k-points): 9 s on 4 vCPUs (Intel Xeon).", "Together these used 9.2 vCPU-minutes."]}}